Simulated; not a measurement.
{"formula": "Ba2PbB2S6", "space_group": "C2/m", "property": "orbital make-up of the electronic states", "method": {"name": "r²SCAN+rVV10, with Löwdin's projections of the states", "program": "our DFT code", "known_error": "In our tests on 61 crystals, our DFT code and VASP agreed within 0.05 eV on a centre and 1 point on a share nine times in ten, but another choice of orbitals often changes a share by 10 to 60% of itself, and typically moves a centre by 0.1 eV, or by 0.3 for an early metal's d and 0.7 for a metal's p."}, "notes": ["Our DFT code projects the states on free atoms' orbitals, made orthogonal by Löwdin's method, and our own script averages over energy, so counts and shares are approximate.", "A shell's centre is the mean energy of the middle 80% of its filled states, over all its element's atoms, and its marks are the means around their 10% and 90% points. Its count includes its share of the bonds, so a formally empty shell has one too.", "Energies are from the valence-band top, and states are counted down to −17 eV. A shell may have gaps between its marks, so its centre is a mean and needn't be a level. Weight in a distant band can pull a mark far out, and the centre too.", "The shares of the highest filled and the lowest empty state are means over any states that are degenerate with them. Those within 0.3 eV can differ, since a flatter band nearby can outweigh that state.", "The rest of the states lies in shells that aren't named, such as most elements' outer s, or in no orbital, as between the atoms. Most metals' empty p shells aren't projected on, so their neighbours' counts and shares take in part of that weight.", "The empty d shell of Ba is projected on for the shares, and not for the counts.", "The d shell of Ba is wide enough to take in part of the neighbours' states, so its weight in the filled states can be too high.", "These states are calculated without spin–orbit coupling, which would split Ba 5p and Pb 6p.", "The remaining notes are on the crystal's structure and ground state.", "With spin–orbit coupling a gap in r²SCAN+rVV10 is usually too narrow, so it needn't be nearer the real one than the gap without."], "caution": "The crystal's structure or ground state is in some doubt; see the notes after the results.", "values": {"filled_shells": {"Ba 5p": {"electrons_per_atom": 6.0, "centre_eV": -12.54, "lower_mark_eV": -13.2, "upper_mark_eV": -12.0}, "Pb 6s": {"electrons_per_atom": 1.9, "centre_eV": -7.15, "lower_mark_eV": -9.8, "upper_mark_eV": -1.4}, "Pb 6p": {"electrons_per_atom": 1.5, "centre_eV": null, "lower_mark_eV": null, "upper_mark_eV": -1.7}, "B 2p": {"electrons_per_atom": 2.3, "centre_eV": null, "lower_mark_eV": null, "upper_mark_eV": -2.7}, "S 3p": {"electrons_per_atom": 4.8, "centre_eV": -2.51, "lower_mark_eV": -5.7, "upper_mark_eV": -0.8}}, "shares_within_0.3_eV_of_the_valence_band_top_percent": {"S 3p": 80, "Pb 6s": 14, "B 2p": 1, "Ba 5d": 1, "Pb 6p": 1, "the rest": 3}, "shares_within_0.3_eV_of_the_conduction_band_bottom_percent": {"B 2p": 45, "Pb 6p": 23, "Ba 5d": 12, "S 3p": 9, "the rest": 11}, "shares_of_the_highest_filled_state_percent": {"S 3p": 83, "Pb 6s": 14, "B 2p": 1, "the rest": 2}, "shares_of_the_lowest_empty_state_percent": {"B 2p": 46, "Pb 6p": 25, "Ba 5d": 12, "S 3p": 7, "the rest": 10}}, "structure": {"cell": {"a": 11.527, "b": 6.554, "c": 8.111, "beta": 118.07}, "sites": [["Ba", "4i", 0.206, 0, 0.7089], ["Pb", "2a", 0, 0, 0], ["B", "4i", 0.4621, 0, 0.2601], ["S", "4i", 0.2836, 0, 0.1525], ["S", "8j", 0.0537, 0.2621, 0.3156]], "relaxed_in": "r²SCAN+rVV10", "starting_structure": "a calculated one from the Alexandria database"}, "ground_state": {"method": "r²SCAN+rVV10", "program": "our DFT code", "energy_above_hull_meV_per_atom": 50, "magnetic_order": "none"}, "notes_on_the_results": {"notes": ["Part of Pb 6p lies far down, among the s bands, which pull its lower mark down to −12.9 eV, and can pull its centre too, which comes out at −4.70 eV, so neither is given as a value.", "Part of B 2p lies far down, among the s bands, which pull its lower mark down to −13.0 eV, and can pull its centre too, which comes out at −6.68 eV, so neither is given as a value.", "The highest energy at which Ba 5p holds most of the states is −11.80 eV, and the next band begins 2.90 eV above that.", "The remaining notes are on the crystal's structure and ground state.", "Spin–orbit coupling narrows the gap in r²SCAN+rVV10 little, if at all. In our tests on such compounds of Pb, Bi or Po, that gap was typically 20 to 30% narrower than HSE06's, which may itself be too wide."]}, "run_times": {"this_property": ["Our DFT code, r²SCAN+rVV10 single point with density of states, 2 runs (11 atoms, 5×5×5 k-mesh, 11×11×11 k-mesh for the density of states): 45 to 74 s each on 16 vCPUs (Intel Xeon).", "Of these, the runs added for the analysis of the shells (methods run: r²SCAN+rVV10) used 12 vCPU-minutes.", "Of these, the runs added for the analysis of the band edges (methods run: r²SCAN+rVV10) used 20 vCPU-minutes.", "A calculation may also rest on runs that weren't added for it."]}}